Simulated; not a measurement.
{"formula": "CrOF3", "space_group": "P4_1", "property": "electric field gradients and quadrupole couplings", "method": {"name": "r²SCAN+U (U = 1 eV on Cr)", "program": "dft", "known_error": "In our tests on 74 crystals, none a known magnet or with a U, 83 quadrupole couplings lay typically 10% from the measured ones, but small ones can be far off, and in four salts with nearly degenerate d orbitals Fe's Mössbauer splittings were mostly 1.6 to 3 times too large."}, "notes": ["The gradients are for atoms at rest. Vzz is the tensor's principal value of largest size. A coupling is the size of eQVzz/h, for the isotope's tabulated quadrupole moment Q (Stone, IAEA, INDC(NDS)-0833, 2021). A site's number counts its element's sites in the structure's order.", "The gradients are those of the magnetic state, whose order, uneven filling of the orbitals or slight distortion can give a site a gradient or an asymmetry that the structure's symmetry forbids. Where it makes a site's atoms differ, the largest is given. An NQR line leaves out the hyperfine field of that order, which would split it.", "The remaining notes are on the crystal's structure and ground state.", "In our tests on five chlorides and bromides, the gap in r²SCAN with a U was up to 1.5 eV too narrow. We have tested no fluoride, whose gap may be several eV too narrow.", "r²SCAN+U can choose the wrong magnetic order, or give one to a crystal that really has none."], "caution": "Some of these results are doubtful; see the notes after them.", "values": {"sites": {"Cr": {"Vzz_1e21_V_per_m2": 6.94, "asymmetry": 0.42, "isotope": "53Cr", "quadrupole_coupling_size_MHz": 25.2, "highest_NQR_line_MHz": 13.0}, "O": {"Vzz_1e21_V_per_m2": 2.83, "asymmetry": 0.89, "Vzz_axis": "at 88° to its shortest bond (to Cr)", "isotope": "17O", "quadrupole_coupling_size_MHz": 1.75, "highest_NQR_line_MHz": 0.472}, "F1": {"Vzz_1e21_V_per_m2": 14.6, "asymmetry": 0.29}, "F2": {"Vzz_1e21_V_per_m2": 13.1, "asymmetry": 0.28}, "F3": {"Vzz_1e21_V_per_m2": 13.6, "asymmetry": 0.2}}}, "structure": {"cell": {"a": 5.152, "c": 8.871}, "sites": [["Cr", "4a", 0.0713, 0.3883, 0], ["O", "4a", 0.1827, 0.5792, 0.4143], ["F", "4a", 0.0651, 0.8183, 0.6621], ["F", "4a", 0.0771, 0.6489, 0.1241], ["F", "4a", 0.2944, 0.5554, 0.8768]], "relaxed_in": "r²SCAN+U (U = 1 eV on Cr)", "starting_structure": "a calculated one from the Materials Project"}, "ground_state": {"method": "r²SCAN+U", "program": "dft", "energy_above_hull_meV_per_atom": 165, "magnetic_order": "ferromagnetic"}, "notes_on_the_results": {"notes": ["By Löwdin's projections, O's p orbital along the axis of Vzz holds 1.37 electrons, and the two across it 1.43 each on average. These counts move charge from anions to cations, so they compare only between sites with like neighbours, and to about 0.03 electron. In our tests an imbalance of under 0.2 electron followed the gradient poorly.", "Where the asymmetry is near 1, Vzz's sign and axis say little.", "The remaining notes are on the crystal's structure and ground state.", "The electrons with a U may settle in several states, and this is the lowest that a search found in this cell."]}, "run_times": {"this_property": ["r²SCAN+U single point with electric field gradients (20 atoms, 192 k-points, spin-polarised): 32 s on 16 vCPUs (AMD EPYC).", "r²SCAN+U single point (20 atoms, 192 k-points, spin-polarised): 46 s on 16 vCPUs (AMD EPYC).", "Together these used 21 vCPU-minutes."]}}